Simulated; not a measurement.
{"material": "amorphous Al₆₆Nb₂₇Hf₇ oxide", "nominal_atomic_percent": {"Al": 23.53, "Hf": 2.5, "Nb": 9.63, "O": 64.35}, "how_its_cells_were_made": "The learned potential PET-MAD-S 1.6 cooled 6 melts of about 100 atoms (starting temperature 3500 to 3700 K) at 77 to 81 K/ps, with its pressure corrected to DFT's, to 45% of their starting temperature, and then to 300 K in a few ps. VASP, in r²SCAN+rVV10 without spin, then relaxed each glass's atoms and volume at 0 K. Springs kept the hot anions from pairing. So fast a quench leaves more disorder than a real glass has, and the composition may really crystallise or unmix.", "cell": "Number 5 of 6. One cell's values scatter about the glass's.", "atoms_in_the_cell": {"Al": 24, "Hf": 2, "Nb": 10, "O": 65}, "structure": {"method": "A learned potential's quench, last relaxed in r²SCAN+rVV10 by our DFT code.", "cubic_cell_side_angstrom": 10.424, "positions_angstrom": {"Al": [[6.89, 9.01, 5.7], [8.71, 10.02, 8.0], [2.75, 6.27, 2.41], [5.94, 8.63, 8.85], [0.01, 8.25, 2.12], [9.52, 7.4, 8.13], [7.65, 1.57, 5.7], [2.78, 7.68, 0.22], [6.1, 3.12, 2.4], [0.95, 3.38, 2.0], [1.05, 5.54, 8.83], [9.06, 5.63, 0.66], [5.82, 1.19, 10.22], [3.41, 9.86, 8.91], [8.97, 3.7, 3.4], [8.26, 8.75, 0.49], [3.51, 3.42, 1.23], [0.09, 9.12, 5.23], [8.4, 10.2, 3.3], [5.62, 3.21, 7.51], [5.94, 8.46, 1.77], [5.6, 5.81, 0.99], [6.94, 3.88, 9.77], [6.85, 5.75, 7.11]], "Hf": [[9.59, 2.78, 8.12], [4.22, 2.03, 5.14]], "Nb": [[3.5, 8.8, 5.64], [3.3, 5.34, 5.56], [3.68, 0.65, 2.42], [8.72, 1.63, 0.61], [0.41, 2.26, 5.34], [2.39, 2.81, 8.38], [10.23, 5.8, 5.83], [1.01, 0.25, 0.14], [7.34, 6.19, 3.93], [4.1, 6.13, 8.45]], "O": [[5.09, 5.24, 9.74], [7.27, 4.2, 3.08], [2.6, 4.85, 7.66], [2.22, 2.21, 5.16], [5.24, 1.91, 3.35], [0.28, 3.13, 3.59], [3.89, 2.49, 7.24], [0.6, 6.59, 7.45], [2.39, 0.96, 9.29], [9.08, 7.25, 1.47], [9.82, 0.81, 9.33], [0.9, 1.95, 7.38], [6.39, 5.68, 5.36], [7.31, 5.29, 0.39], [8.55, 6.37, 6.99], [4.12, 8.04, 9.19], [7.77, 7.82, 4.68], [8.64, 3.19, 9.85], [1.49, 4.95, 5.31], [6.22, 6.8, 2.44], [6.07, 2.19, 6.11], [7.53, 0.02, 4.84], [1.6, 7.51, 1.74], [9.97, 9.56, 0.89], [3.29, 6.52, 4.06], [3.12, 3.38, 9.94], [9.9, 3.83, 6.47], [2.57, 2.36, 2.3], [8.64, 2.57, 4.75], [9.89, 6.11, 9.57], [2.02, 9.09, 9.86], [4.15, 3.99, 4.69], [1.97, 10.39, 1.73], [8.78, 8.61, 9.2], [8.47, 1.27, 7.25], [6.89, 2.53, 0.92], [3.44, 9.83, 7.14], [4.58, 9.52, 1.88], [3.7, 0.22, 4.31], [5.1, 10.26, 9.32], [2.41, 6.31, 9.62], [0.73, 3.81, 9.03], [5.96, 7.03, 7.96], [5.87, 2.56, 9.11], [6.53, 8.14, 0.1], [9.71, 4.3, 1.71], [7.51, 0.32, 10.32], [4.95, 4.88, 7.1], [3.53, 7.07, 6.62], [4.03, 6.86, 1.26], [9.07, 5.33, 4.25], [10.39, 0.52, 5.22], [7.45, 9.31, 2.12], [0.37, 1.99, 0.87], [4.49, 1.64, 0.93], [5.3, 8.7, 5.07], [4.95, 4.29, 1.74], [7.0, 9.39, 7.45], [1.84, 8.97, 4.95], [8.66, 1.33, 2.44], [7.21, 4.2, 7.93], [9.74, 8.98, 6.92], [2.19, 4.7, 1.79], [9.87, 9.23, 3.48], [0.08, 7.3, 4.91]]}}, "density": {"method": "The volume that VASP's r²SCAN+rVV10 gave after the learned potential's quench.", "known_error": "It was 4% from the measured density (root mean square) in 45 oxide glasses and dense films.", "g_per_cm3": 4.36}, "thermal_conductivity": {"method": "Calculated by the harmonic theory of Allen and Feldman, in r²SCAN+rVV10 without spin, by our plane-wave PAW DFT code. That relaxed the cell's atoms again at its volume, to 0.003 eV/Å, and found its force constants by perturbation theory, at 500 eV and Γ. They were interpolated to 4×4×4 wavevectors, with the long-ranged forces of the Born charges. A mode's diffusivity sums its couplings to the others by the heat flux, and we gave that sum's delta function a Gaussian's standard deviation of 1.4 meV, which is four spacings of the lower half of the modes. The modes have Bose–Einstein statistics, and the structure is frozen at every temperature. Anharmonicity, the long free paths of sound waves, any electrons' heat and a film's interfaces are left out.", "known_error": "It usually reads low, and it failed its check on films. For about 55 bulk oxide glasses at room temperature, it gave a median 0.8 of the measured value, and 0.65 to 1.1 for eight in ten. About a quarter of those were measured as diffusivities, which we multiplied by our own heat capacities. For 19 oxide and nitride films the median was 0.8 too, but that range was 0.5 to 1.6, and it predicted the changes between one laboratory's films no better than assuming none. In–Zn and In–Ga–Zn oxides read 0.45 to 0.75, and no oxide of Hf or Zr could be checked. Other temperatures are nearly unchecked, and the cold values can be much lower still, as Si₃N₄'s was at 100 K.", "at_300_k_w_per_m_k": 1.18, "along_x_y_and_z_at_300_k_w_per_m_k": [1.2, 1.2, 1.12], "by_temperature_w_per_m_k": {"100 K": 0.462, "150 K": 0.722, "200 K": 0.922, "250 K": 1.07, "300 K": 1.18, "400 K": 1.32, "500 K": 1.4, "600 K": 1.45}}, "dielectric_response": {"method": "Perturbation theory in r²SCAN+rVV10 by our DFT code, on a shifted 2×2×2 mesh, with the ions' part from the harmonic modes at Γ. One soft mode can dominate that part in a cell.", "known_error": "These weren't themselves checked against measurements. In 356 oxide cells both constants were a median 2% above those of a method in VASP, whose static constant erred by about 25% against measured oxides. That one was 1.6 to 1.8 times too high for five of nine films with much La or Zr, and only 0.4 to 0.6 of the four highest measured constants, those of Nb₂O₅, SrTa₂O₆, LaLuO₃ and a bismuth borate.", "electronic_dielectric_constant": 3.72, "static_dielectric_constant": 14.0, "mean_born_charges_e": {"Al": 3.09, "Hf": 5.02, "Nb": 5.4, "O": -2.13}}, "run_times": ["r²SCAN+rVV10 relaxation, perturbation theory with a field and Allen–Feldman sums in our DFT code (101 atoms): 408 s on 16 vCPUs (AMD EPYC)."]}